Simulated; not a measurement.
{"molecule": "HfFCl3", "what": "The cross section and rate for the ionisation of trichlorofluorohafnium by electrons, with its polarisability, in the gas", "formula": "Cl3FHf", "about": "Each species is calculated as one molecule in vacuum, in its lowest form found. Molecules are chosen to fill series, and some have never been made.", "series": ["The ions of MFCl3, in the gas", "The ions of HfCl3X, in the gas", "The ions of HfFX3, in the gas", "The ions of HfF₄₋ₙClₙ, in the gas", "The ions of HfFClₙ, in the gas"], "method": {"structure": "The lowest form found of the neutral, a singlet, from starts that the learned potential OrbMol-v2 proposed. It was relaxed in ωB97X-D3(BJ), in PySCF.", "cross_section": "The binary-encounter-Bethe (BEB) model of Kim and Rudd (Phys. Rev. A 50, 3954), a formula with no fitted constant, on the binding and kinetic energies of Hartree–Fock orbitals from PySCF 2.15.1. Those are in def2-TZVP. The level with the largest share (95%) of the orbital that ωB97X-D3(BJ)'s ion lacks is moved to ωB97M-V's vertical ionisation energy, as is any that lies above that, and the others keep Hartree–Fock's energies, which are often too deep. The rates depend strongly on those levels, so they're rougher than the peak. It's the total over all the ions that a collision gives, but leaves out excitation followed by autoionisation. Orbitals of like energies are listed together. Atoms beyond Ne have that basis uncontracted, and SBKJC core potentials, after Huo and Kim (Chem. Phys. Lett. 319, 576). Ionisation from those cores is left out.", "on_G₀W₀'s_levels": "The same sum, on ωB97X-D3(BJ)'s orbitals in that basis, with their binding energies from PySCF's G₀W₀ (density-fitted, by analytic continuation), and with no level moved. Each estimates a band of the photoelectron spectrum, without spin–orbit coupling, though beyond about 20 eV a real band often breaks up into satellites. Levels that DFT puts deeper than 40 eV only keep DFT's energies, and are marked so. A level's make-up is Löwdin's, in the free atoms' orbitals.", "dipole_and_polarisability": "ωB97M-V without its VV10 term, in PySCF, with all electrons in x2c-TZVPPall and diffuse functions. The polarisability is the electronic part alone, from the dipole in small static fields."}, "checks_against_measurements": ["On 1 measured peak cross section of a transition metal's compound, BEB on Hartree–Fock's levels is off by 0.30 Å² (2.0%), but that is too few to judge. BEB on G₀W₀'s levels is off by 9.7%.", "The rates, and the cross sections away from the peak, aren't checked.", "On 23 measured first photoelectron bands of transition metals' compounds (mostly closed shells), G₀W₀ is off by a mean of 0.25 eV (2.6%) and at most 0.7 eV, which passes the limit of 5% that was set beforehand. Their deeper levels aren't checked.", "On 16 measured polarisabilities (of hydrides, halides, three metallocenes and OsO4), ωB97M-V is off by a mean of 0.31 Å³ (3.6%), which passes the limit of 6% that was set beforehand, as do its trends. It had no case like this one, so this counts as unchecked."], "vertical_ionisation_energy_eV": {"ωB97M-V": 12.07, "PBE0-D3(BJ)": 11.61, "r²SCAN-D4": 11.35, "B2GP-PLYP-D3(BJ)": 11.92, "CCSD(T)": 12.15}, "Hartree–Fock_orbitals_[binding_eV,kinetic_eV,electrons]": [[13.0, 23.6, 2, "moved to the ionisation energy"], [13.3, 23.5, 4], [13.9, 22.4, 6], [14.6, 26.3, 4], [15.2, 23.9, 2], [18.2, 78.6, 4], [18.8, 82.3, 2], [29.8, 15.8, 6], [41.9, 101.2, 2], [47.7, 43.0, 4], [48.5, 49.1, 2], [84.4, 33.2, 2], [715.7, 1013.4, 2]], "BEB_cross_section_Å²": {"15 eV": 0.828, "20 eV": 3.9, "30 eV": 8.18, "50 eV": 11.8, "70 eV": 12.7, "100 eV": 12.5, "200 eV": 10.1, "500 eV": 6.01, "1000 eV": 3.67}, "its_peak": {"eV": 78, "Å²": 12.8}, "BEB_rate_coefficient_for_Maxwellian_electrons_m³_per_s": {"kT = 2 eV": {"value": 1.2e-16, "with_the_methods'_highest_and_lowest_ionisation_energies": [1.2e-16, 1.4e-16]}, "kT = 3 eV": {"value": 1.5e-15, "with_the_methods'_highest_and_lowest_ionisation_energies": [1.5e-15, 1.6e-15]}, "kT = 5 eV": {"value": 1.3e-14, "with_the_methods'_highest_and_lowest_ionisation_energies": [1.3e-14, 1.3e-14]}, "kT = 10 eV": {"value": 7.9e-14, "with_the_methods'_highest_and_lowest_ionisation_energies": [7.8e-14, 8.1e-14]}}, "on_G₀W₀'s_levels": {"G₀W₀_levels_[binding_eV,kinetic_eV,electrons,make-up]": [[12.2, 24.0, 2, "100% Cl 3p"], [12.5, 24.7, 4, "95% Cl 3p"], [13.1, 23.7, 6, "88% Cl 3p"], [13.6, 26.6, 4, "81% Cl 3p"], [14.2, 24.1, 2, "83% Cl 3p"], [15.8, 77.1, 4, "87% F 2p"], [16.4, 82.4, 2, "88% F 2p"], [25.1, 15.9, 6, "89% Cl 3s"], [36.3, 106.7, 2, "86% F 2s"], [43.4, 43.6, 6, "96% Hf 5p", "DFT's"], [75.6, 33.6, 2, "98% Hf 5s", "DFT's"], [674.2, 1012.9, 2, "100% F 1s", "DFT's"]], "BEB_cross_section_Å²": {"15 eV": 1.41, "20 eV": 4.99, "30 eV": 9.77, "50 eV": 13.6, "70 eV": 14.5, "100 eV": 14.2, "200 eV": 11.3, "500 eV": 6.68, "1000 eV": 4.06}, "its_peak": {"eV": 75, "Å²": 14.5}, "BEB_rate_coefficient_for_Maxwellian_electrons_m³_per_s": {"kT = 2 eV": 1.8e-16, "kT = 3 eV": 2e-15, "kT = 5 eV": 1.6e-14, "kT = 10 eV": 9.5e-14}, "agreement": "Its first level, at 12.24 eV, is 1% above ωB97M-V's vertical ionisation energy without its spin–orbit shift. Its peak is 14% above that on Hartree–Fock's levels, and its rate at kT = 3 eV is 37% above theirs."}, "in_ωB97M-V": {"dipole_moment_D": 0.13, "mean_polarisability_Å³": 11.7}, "atoms_in_ωB97X-D3(BJ)_Å": "Hf 0.000 0.000 0.000; F 1.373 -1.036 -0.774; Cl 0.734 2.195 0.190; Cl -0.497 -0.858 2.100; Cl -1.876 -0.102 -1.364", "run_times": ["ωB97X-D3(BJ) relaxations of a neutral species, with its vibrations, and its single points in four functionals and with spin–orbit coupling, and its ions at that structure, its Hartree–Fock orbitals and its dipole in small fields, in PySCF (5 atoms): 756 s on 8 vCPUs (AMD EPYC).", "ωB97X-D3(BJ) single points of a neutral and its cation, with the neutral's Hartree–Fock orbitals and G0W0 levels, in PySCF (5 atoms): 44 s on 4 vCPUs (AMD EPYC)."]}